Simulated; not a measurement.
{"formula": "Rh2CrAl", "space_group": "Fm-3m", "property": "optical response and colour of a metal", "method": {"name": "r²SCAN", "program": "dft", "known_error": "In our tests on 21 metals, its reflectance near 633 nm missed the measured one by 4 percentage points in the median, but by 19 to 28 in copper, TiN and AuAl₂, and in an earlier test by 38 in VN."}, "notes": ["The spectrum is that of independent particles, without local fields or spin–orbit coupling. The free electrons' damping isn't calculated, but taken as 0.1 eV. The transitions between bands are smeared by 0.1 eV, and their lifetimes, which would smooth peaks and dips, are left out.", "A reflectance is a flat surface's at normal incidence, and the colour is that of its mirror reflection in daylight. They and ε are means over polarisations. The film is free-standing and has that mean ε, and the sunlight is AM1.5G. The sphere is far smaller than the wavelength, and a value for a range is a mean over photon energy.", "These are the figures of the magnetic order that is given, and can change much with that order. The plasma energy and colour can be far off if the moments are false. Its magnetic order, with its orbitals, has less symmetry than the structure, and so adds to any difference between polarisations. Domains, or warmth, would average that part out.", "The lowest plasmon is taken as the first energy at which ε₁ rises through zero with an ε₂ under 2, or under 5 if that zero is sharp. The strongest peak of energy loss can lie far higher. Over 8 eV ε₁ often grazes zero, so the plasmon can be many eV wide, and another zero could have counted. Its energy hasn't been tested against measurement.", "The remaining notes are on the crystal's structure and ground state.", "r²SCAN puts the magnetic metals Cr, Fe and Co too low in energy beside many of their compounds, so one that has been made can seem unstable, most of all where that element is among its competing phases.", "r²SCAN can give a metal moments that are too large, or that the real one lacks, and can choose the wrong order."], "caution": "The crystal's structure or ground state is in some doubt; see the notes after the results.", "structure": {"cell": {"a": 6.008}, "sites": [["Rh", "8c", 0.25, 0.25, 0.25], ["Cr", "4a", 0, 0, 0], ["Al", "4b", 0.5, 0.5, 0.5]], "relaxed_in": "r²SCAN", "starting_structure": "a calculated one from the Alexandria database"}, "values": {"unscreened_plasma_energy_of_free_electrons_eV": 2.26, "polarisation_of_plasmon_and_onset": "in the direction in which the crystal conducts best", "lowest_plasmon_eV": 17.46, "interband_onset_eV": null, "reflectance_percent": {"450 nm": 52, "550 nm": 58, "633 nm": 61, "650 nm": 61}, "permittivity_at_633_nm": {"ε1": -1.5, "ε2": 30}, "interband_ε2": {"0.5 eV": 22, "0.75 eV": 29, "1 eV": 41, "1.25 eV": 32, "1.5 eV": 37, "2 eV": 28, "3 eV": 12, "5 eV": 10}, "plasmonic_quality_−ε1/ε2_at_633_nm": 0.05, "colour_CIELAB": {"L*": 81, "a*": -1, "b*": 6, "C*": 6}, "sunlight_absorbed_by_an_opaque_piece_percent": 43, "daylight_through_a_10_nm_film_percent": 18, "width_of_hyperbolic_range_eV": null, "absorption_of_a_small_sphere_in_water_um2_per_um3": {"400 to 700 nm": 14, "700 to 1350 nm": 3.1}, "mean_interband_ε2_from_800_to_2500_nm": 32}, "ground_state": {"method": "r²SCAN", "program": "dft", "energy_above_hull_meV_per_atom": 17, "magnetic_order": "antiferromagnetic"}, "notes_on_the_results": {"notes": ["The free electrons' plasma energy is 2.26 eV (2.5 at 41° from b, 2.5 at 36° from c and 1.6 at 55° from b). The plasmon is given for light polarised in the direction in which the crystal conducts best. That polarisation's ε₁ first rises through zero at 0.48 eV, but with an ε₂ of 29 that is too damped to count as a plasmon. The lowest zero that is sharp, or has little loss, is the plasmon at 17.46 eV.", "Up to 8 eV, the mean ε₂ of the transitions between bands has local peaks of 41 at 1.0 eV and 16 at 3.7 eV. For light polarised in the direction in which the crystal conducts best, the ε₂ of the transitions between bands is already over 1 at 0.3 eV, the lowest energy that is looked at, so no onset is given. A clear window, in which it stays under 1 just above the plasmon, is looked for only where the plasmon lies under 5 eV.", "At 633 nm, by axis, ε is −4.9 + 34i at 55° from c, 0.16 + 28i at 35° from c and 0.16 + 28i at 45° from a. Depending on the polarisation, the reflectance runs from 59 to 64%, a contrast of 5 points.", "Between 0.5 and 5 eV, a small sphere of it in water absorbs with its most prominent peak at 3.13 eV, where its cross-section for each volume is 25 μm² per μm³ and ε is 0.11 + 12i for the polarisation that absorbs most. By 5 eV that cross-section has risen further, to 51. The sphere's plasmon needs ε₁ near −3.5 and a small ε₂.", "From 2.84 eV to 3.12 eV, ε₁ is negative for one polarisation and positive for another, and that is the widest of several such stretches. But to count as hyperbolic it has to be larger in size than ε₂ in both, and no such range is 0.05 eV wide. Within that stretch it comes nearest at 2.92 eV, where ε is −1.3 + 13i at 35° from c and 1.2 + 12i at 55° from b.", "The order of its spins splits polarisations that the structure makes alike, so its contrast between polarisations and any hyperbolic range may owe something to that order, and aren't given as values.", "The remaining notes are on the crystal's structure and ground state.", "In its magnetic order, a distortion strains the crystal by up to 0.2%, which is averaged out in the structure that is given."]}, "run_times": {"this_property": ["r²SCAN single point with independent-particle optics (8 atoms, 864 k-points, 117 bands, k·p interpolation between the k-points, spin-polarised): 3.2 min on 4 vCPUs (AMD EPYC)."]}}